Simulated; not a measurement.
{"formula": "C24H16HgMn2N4S6Sb2", "space_group": "P-1", "property": "Bader charges", "method": {"name": "r²SCAN+rVV10, with Bader's analysis of the density", "program": "our DFT code", "known_error": "In our tests on over 100 crystals, our DFT code's and VASP's mean charges of an element differed by 0.01 e in the median, and by about 0.3 e at most, in perchlorates, where our DFT code's match a calculation with all the electrons."}, "notes": ["Sites are numbered by element in the order of the structure's list, and are given only where an element's atoms differ by 0.05 e or more.", "A Bader charge is not an oxidation state: in a salt it's usually smaller, and in an alloy it also counts how the atoms share the space.", "Our own script averages the atoms' charges, and gives any maximum of the density on a bond between two like atoms of a non-metal or metalloid to those atoms.", "The values leave out spin–orbit coupling.", "The remaining notes are on the crystal's structure and ground state.", "Without a U, the gap in r²SCAN+rVV10 of a compound with moments on an open d shell can be several times too narrow.", "r²SCAN+rVV10 can choose the wrong magnetic order, or give one to a crystal that really has none."], "values": {"mean_charges_e": {"N": -1.35, "H": 0.09, "Mn": 1.35, "Hg": 0.59, "C": 0.17, "Sb": 1.17, "S": -0.93}, "charges_of_unlike_sites_e": {"H1": 0.08, "H2": 0.12, "H3": 0.06, "H4": 0.09, "H5": 0.1, "H6": 0.11, "H7": 0.09, "H8": 0.06, "C1": -0.03, "C2": -0.03, "C3": -0.03, "C4": -0.01, "C5": 0.56, "C6": -0.03, "C7": 0.53, "C8": 0.0, "C9": 0.52, "C10": -0.04, "C11": 0.57, "C12": -0.03, "S1": -0.77, "S2": -0.98, "S3": -1.05}, "mean_basin_volumes_Å3": {"N": 13.2, "H": 6.6, "Mn": 11.4, "Hg": 26.8, "C": 9.9, "Sb": 26.4, "S": 30.7}}, "structure": {"cell": {"a": 7.669, "b": 8.43, "c": 11.457, "alpha": 106.92, "beta": 93.15, "gamma": 101.51}, "sites": [["N", "2i", 0.2168, 0.5874, 0.7908], ["N", "2i", 0.4292, 0.7514, 0.6628], ["H", "2i", -0.0201, 0.171, 0.4275], ["H", "2i", 0.0956, 0.7055, 0.1437], ["H", "2i", 0.1136, 0.8462, 0.3676], ["H", "2i", 0.1241, 0.5746, 0.9525], ["H", "2i", 0.1594, 0.3294, 0.3098], ["H", "2i", 0.3871, 0.5863, 0.3065], ["H", "2i", 0.382, 0.0445, 0.3442], ["H", "2i", 0.4026, 0.1386, 0.5742], ["Mn", "2i", 0.4307, 0.8238, 0.8702], ["Hg", "1a", 0, 0, 0], ["C", "2i", 0.0112, 0.6463, 0.1992], ["C", "2i", 0.0219, 0.7241, 0.3236], ["C", "2i", 0.0731, 0.2911, 0.4751], ["C", "2i", 0.0855, 0.3566, 0.6055], ["C", "2i", 0.1101, 0.5101, 0.8545], ["C", "2i", 0.1721, 0.3788, 0.4094], ["C", "2i", 0.2047, 0.5138, 0.6682], ["C", "2i", 0.2943, 0.5372, 0.47], ["C", "2i", 0.3135, 0.6034, 0.5995], ["C", "2i", 0.3983, 0.6336, 0.4062], ["C", "2i", 0.4738, 0.1615, 0.3997], ["C", "2i", 0.4863, 0.215, 0.5282], ["Sb", "2i", 0.3827, 0.2472, 0.8773], ["S", "2i", 0.1488, 0.9702, 0.822], ["S", "2i", 0.341, 0.3448, 0.0891], ["S", "2i", 0.3697, 0.8864, 0.0942]], "relaxed_in": "r²SCAN+rVV10", "starting_structure": "a measured one from the Crystallography Open Database"}, "ground_state": {"method": "r²SCAN+rVV10", "program": "our DFT code", "energy_above_hull_meV_per_atom": 160, "magnetic_order": "antiferromagnetic"}, "run_times": {"this_property": ["Our DFT code, r²SCAN+rVV10 single point with Bader charges (110 atoms, 30 k-points, spin-polarised): 9.3 min on 16 vCPUs (AMD EPYC)."]}}